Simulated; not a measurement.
{"formula": "Hf3TiO8", "space_group": "P-1", "property": "point defect", "of": {"defect": "Hf on Ti's site"}, "method": {"name": "r²SCAN supercell at one k-point, searched from several starting structures in PBEsol, relaxed in VASP, given its energies by single points in our DFT code, corrected for its size, and set against HSE06's band edges, with VASP's changes of energy in a larger supercell of 192 atoms", "program": "VASP 6.6.1 for the supercells' structures, with our DFT code for their energies, our DFT code for the band edges and the permittivity, and pydefect 0.10.1 for the correction", "known_error": "This sort of defect wasn't checked systematically, but donors' levels deeper than 0.1 eV were 0.4 eV from measured ones on average, and anion vacancies' 0.6 eV; formation energies were 0.5 eV off for Schottky and Frenkel pairs, nearly all in halides, and a like calculation of neutral oxygen vacancies was 0.8 eV off; those tests had no larger supercell. All those tests but the oxygen vacancies' had VASP's energies for the supercells, and not our DFT code's. The cells weren't relaxed again in our DFT code, which would usually change the energies only slightly."}, "notes": ["Charges from +2 to −2 were calculated, in a supercell of 96 atoms whose images lie 10.5 Å apart. There, at one mean-value k-point, away from Γ, VASP relaxed 40 defect structures with PBEsol, and then, with r²SCAN, the best at each charge that the defect held. A relaxation stops, often at its first step in the second functional, once it is predicted to gain under 4 meV more in the first or 8 meV in the second, and that gain is counted. One that runs out of steps may have up to 50 meV left. The size correction (after Kumagai and Oba) uses a static permittivity of 18 to 30 by axis.", "Where Hf has a partly filled d or f shell, its levels are less sure, since r²SCAN misplaces such a shell.", "O₂ is taken as no richer than at 1000 K and 1 bar, and all else is at 0 K.", "An electron that might trap itself beside it wasn't sought. This Hf has no valence electron left to give once the defect's charge is 0, so at +2 the further holes are on the host's atoms. Only the nearest neighbours are listed, so longer bonds may be left out. In such a compound of Ti, HSE06's gap may be too wide as well as too narrow, and the levels' depths err with it. The edges' error also passes into the formation energies of charged states, and of those with a shallow or localised carrier.", "The remaining notes are on the crystal's structure and ground state.", "In a wide-gap oxide of Ti, V, Nb, Ta, Mo or W, the gap in r²SCAN is typically 0 to 15% below the measured edge of absorption, by our tests."], "caution": "Some of these results are doubtful; see the notes after them.", "values": {"host_band_gap_eV": 4.59, "stable_charges": [0], "further_charges_may_be_stable": true, "transition_levels": [], "formation_energy_with_fermi_level_at_valence_band_top_eV": {"0": -0.23}, "formation_energy_with_fermi_level_in_mid_gap_eV": -0.23, "growth_for_these_energies": {"favours_the_defect": "most", "chemical_potentials_from_elements_at_0_K_eV": {"Hf": -3.38, "Ti": -1.95}, "in_equilibrium_with": ["the phases into which the crystal would decompose, in its place", "solid HfO₂ from the Materials Project", "solid TiO₂ from the Materials Project"]}}, "structure": {"cell": {"a": 5.044, "b": 5.26, "c": 10.203, "alpha": 90.66, "beta": 90.83, "gamma": 99.17}, "sites": [["Hf", "2i", 0.2154, 0.2859, 0.4804], ["Hf", "2i", 0.2183, 0.2916, 0.9786], ["Hf", "2i", 0.2201, 0.794, 0.7704], ["Ti", "2i", 0.2484, 0.7938, 0.2731], ["O", "2i", 0.0391, 0.0346, 0.6243], ["O", "2i", 0.0505, 0.0217, 0.1219], ["O", "2i", 0.0613, 0.533, 0.6248], ["O", "2i", 0.0633, 0.5293, 0.1342], ["O", "2i", 0.4273, 0.6471, 0.407], ["O", "2i", 0.426, 0.6567, 0.9168], ["O", "2i", 0.4337, 0.137, 0.3383], ["O", "2i", 0.4449, 0.16, 0.8323]], "relaxed_in": "r²SCAN", "starting_structure": "an ordered model of a disordered alloy, made by putting other elements into a structure from the Materials Project or the Crystallography Open Database and relaxing it with the learned potential PET-OMat"}, "ground_state": {"method": "r²SCAN", "program": "our DFT code", "energy_above_hull_meV_per_atom": 27, "magnetic_order": "none"}, "notes_on_the_results": {"notes": ["Its formation energy is below zero at every Fermi level, so either the crystal takes up this defect in bulk, or a competing phase that would limit it isn't listed.", "Aligned by the mean electrostatic potential, HSE06's valence-band top lies 0.67 eV below r²SCAN's, and its conduction-band bottom 0.63 eV above r²SCAN's, whose gap is 3.29 eV with the supercell's settings. These values leave out spin–orbit coupling, which hardly changes the ground state's gap. Unless it is said below, a deep level stays put while those edges move, so its depth changes by that edge's shift.", "The formation energies and levels are from single points in our DFT code with r²SCAN, at the same k-point, on the structures that VASP relaxed: the perfect cell's and the defect's at charges of +2, +1 and 0, and also as the trapped hole distorts it. The elements' energies are our DFT code's too, as the chemical potentials are. The structures, the spins, the orbitals that decide which states count, the changes in the larger supercell and the relaxation that follows a capture are VASP's. So are r²SCAN's own gap and band edges above, and the energy by which the perfect crystal traps a carrier, which therefore compares only roughly with the energies here.", "With r²SCAN, VASP also relaxed the states that are stable or nearly so in a larger supercell, of 192 atoms whose images lie 13.4 Å apart, and corrected them likewise. That changed their energies by +0.10 eV at +2, +0.02 eV at +1 with the hole trapped and 0.00 eV at 0. The results include those changes, while the structures, the relaxation that follows a capture and any other state's energy are the first cell's. Counting from the valence-band top, the first cell alone gave (+2/0) at 0.39 eV. Not all of that is settled.", "At a charge of 0, it has 7 O at 2.02 to 2.29 Å, where Ti had 7 O at 1.87 to 2.39 Å. At a charge of +2, it has 7 O at 2.01 to 2.28 Å, where Ti had 5 O at 1.87 to 2.11 Å, and lies 0.3 Å off the site, and one O atom has moved 1.0 Å off its site, and two O have formed a bond of 1.50 Å. At a charge of +1 the defect has the localised hole. 53% of its orbital is on one O, with 16% in all on two more O nearby. The first O's 3 bonds to Hf, of 2.04 to 2.12 Å, lengthen by between 0.06 and 0.10 Å.", "These energies put the crystal 27 meV per atom above its competing phases of other formulas, which is within the functional's error, so it is taken as level with them, which narrows the chemical potentials' range or fixes them.", "The following capture's numbers are only for information, and aren't settled, since the energy of one of its two charges isn't. At a charge of +1 the defect can capture an electron from the conduction-band bottom, which frees 4.24 eV. The atoms then move, by 2.2 amu^½ Å in mass-weighted distance, and give 0.73 eV to phonons, so the emission peaks at 3.51 eV. Of that relaxation, 0.27 eV is the correction for the cell's size, mostly for the ions' polarisation beyond it. The motion and its forces are only those within the cell. By the forces that set off that motion, the phonons' mean energy is 52 meV, and so the Huang–Rhys factor is 14. That makes the band 0.46 eV wide at half its height in the cold, and 0.52 eV at 300 K. The two states' parabolas cross 4.2 eV up, which is the classical barrier to capture without light. Any error in HSE06's gap passes into these energies.", "A hole traps itself beside it by 0.35 eV, and in the perfect crystal by 0.32 eV, both by VASP, so the defect hardly binds it, and the energy and levels at a charge of +1 aren't counted. Whether a charge more positive than 0 is stable isn't known, since that turns on an energy that this method can't give.", "These numbers aren't settled, and are only for information. With the Fermi level at the valence-band top, the formation energy came out at −0.91 eV at a charge of +2 and −0.58 eV at +1. A localised carrier's energy is from an orbital of the distorted cell without it, and moves with its band edge from r²SCAN to HSE06. Counted from the valence-band top, the runs put the level (+2/+1) at 0.33 eV and the level (+1/0) at 0.35 eV."]}, "run_times": {"this_property": ["Our DFT code, r²SCAN single point, 6 runs: from 21 s (24 atoms, 40 k-points) to 2.7 min (96 atoms, 1 k-point) on 4 vCPUs (Intel Xeon), summing to 7.9 min.", "Our DFT code, HSE06 single point with band energies (24 atoms, 18 k-points, bands at 7 k-points): 2.8 min on 16 vCPUs (AMD EPYC).", "Our DFT code, r²SCAN single point with band energies, 2 runs (24 atoms, 72 k-points): 32 s (bands at 4 k-points) and 1.8 min (bands at 14 k-points) on 4 vCPUs (Intel Xeon).", "Our DFT code, r²SCAN DFPT Γ-point phonons, permittivity and Born charges with their ground state (24 atoms, 40 k-points, further k-points of its own for the field's response): 3.3 min on 16 vCPUs (Intel Xeon).", "pydefect, finite-size charge corrections, 48 runs: 2 to 10 s each on 4 vCPUs, summing to 2.2 min.", "Its runs, timed or not, include those on the perfect crystal, and any on an element, but not those behind its hull of competing phases."]}}